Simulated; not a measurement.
{"formula": "ScZr3Ni8", "space_group": "R3m", "property": "electric field gradients and quadrupole couplings", "method": {"name": "r²SCAN", "program": "our DFT code", "known_error": "In our tests on 74 crystals, 83 quadrupole couplings of various elements lay typically 10% from the measured ones, and within 25% four times in five, though small ones can be far off."}, "notes": ["The gradients are for atoms at rest. Vzz is the tensor's principal value of largest size. A coupling is the size of eQVzz/h, for the isotope's tabulated quadrupole moment Q (Stone, IAEA, INDC(NDS)-0833, 2021). A site's number counts its element's sites in the structure's order.", "The gradient at Ni1, Ni2, Ni3 and Ni4 is less sure than the known error says. In our repeats of gradients over 0.3 × 10²¹ V/m² that passed our other checks, our DFT code's and VASP's sizes differed by over a quarter at 17 of 48 sites of Ni and 12 of 44 of Ir, against 4% of all others."], "values": {"sites": {"Sc": {"Vzz_1e21_V_per_m2": -0.47, "asymmetry": 0.0, "Vzz_axis": "along c (towards a neighbouring Zr)", "isotope": "45Sc", "quadrupole_coupling_size_MHz": 2.51, "highest_NQR_line_MHz": 0.537}, "Zr1": {"Vzz_1e21_V_per_m2": 2.38, "asymmetry": 0.0, "isotope": "91Zr", "quadrupole_coupling_size_MHz": 10.1, "highest_NQR_line_MHz": 3.03}, "Zr2": {"Vzz_1e21_V_per_m2": 0.84, "asymmetry": 0.0, "isotope": "91Zr", "quadrupole_coupling_size_MHz": 3.59, "highest_NQR_line_MHz": 1.08}, "Zr3": {"Vzz_1e21_V_per_m2": -2.91, "asymmetry": 0.0, "isotope": "91Zr", "quadrupole_coupling_size_MHz": 12.4, "highest_NQR_line_MHz": 3.71}, "Ni1": {"Vzz_1e21_V_per_m2": -3.17, "asymmetry": 0.0, "isotope": "61Ni", "quadrupole_coupling_size_MHz": 12.4, "highest_NQR_line_MHz": 6.21}, "Ni2": {"Vzz_1e21_V_per_m2": -2.51, "asymmetry": 0.0, "isotope": "61Ni", "quadrupole_coupling_size_MHz": 9.84, "highest_NQR_line_MHz": 4.92}, "Ni3": {"Vzz_1e21_V_per_m2": -2.99, "asymmetry": 0.01, "isotope": "61Ni", "quadrupole_coupling_size_MHz": 11.7, "highest_NQR_line_MHz": 5.87}, "Ni4": {"Vzz_1e21_V_per_m2": -2.39, "asymmetry": 0.25, "isotope": "61Ni", "quadrupole_coupling_size_MHz": 9.35, "highest_NQR_line_MHz": 4.72}}}, "structure": {"cell": {"a": 4.875, "c": 23.916}, "sites": [["Sc", "3a", 0, 0, 0], ["Zr", "3a", 0, 0, 0.1241], ["Zr", "3a", 0, 0, 0.5066], ["Zr", "3a", 0, 0, 0.6325], ["Ni", "3a", 0, 0, 0.3159], ["Ni", "3a", 0, 0, 0.8158], ["Ni", "9b", 0.1653, 0.8347, 0.3995], ["Ni", "9b", 0.1676, 0.8324, 0.8985]], "relaxed_in": "r²SCAN", "starting_structure": "a calculated one from the Alexandria database"}, "ground_state": {"method": "r²SCAN", "program": "our DFT code", "energy_above_hull_meV_per_atom": 33, "magnetic_order": "none"}, "notes_on_the_results": {"notes": ["At Zr1, Zr2, Zr3, Ni1, Ni2, Ni3 and Ni4, a coarser mesh of k-points may change the gradient by up to a quarter, or by 0.04 × 10²¹ V/m² where it is small."]}, "run_times": {"this_property": ["Our DFT code, r²SCAN single point with electric field gradients (12 atoms, 1,323 k-points): 25 s on 16 vCPUs (AMD EPYC).", "Our DFT code, r²SCAN single point with electric field gradients (12 atoms, 500 k-points): 2.4 min on 4 vCPUs (Intel Xeon).", "Together these used 16 vCPU-minutes."]}}